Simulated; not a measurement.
{"formula": "MnFeF4", "space_group": "Pnc2", "property": "band gap", "method": {"name": "HSE06, without phonons or spin–orbit coupling", "program": "dft", "known_error": "In our tests on 44 magnetic insulators of 3d metals, HSE06 missed the measured gap, mostly an edge of absorption, by 0.7 eV on average, and was usually too wide."}, "notes": ["Excitations within a partly filled d shell can absorb light far below this gap.", "Coordinates of k are in the reciprocal axes of the conventional cell.", "The remaining notes are on the crystal's structure and ground state.", "r²SCAN+U can choose the wrong magnetic order, or give one to a crystal that really has none."], "values": {"band_gap_eV": 3.49, "gap_type": "indirect, but nearly direct", "valence_top_at": "zone-boundary point k = (0.5, 0.5, 0.5)", "conduction_bottom_at": "Γ", "least_direct_gap_eV": 3.52, "least_direct_gap_at": "Γ", "sizes_of_the_largest_moments_within_atomic_spheres_μB": {"Mn": 4.23, "Fe": 3.5}}, "structure": {"cell": {"a": 5.415, "b": 4.881, "c": 5.722}, "sites": [["Mn", "2a", 0, 0, 0], ["Fe", "2b", 0.5, 0, 0.3231], ["F", "4c", 0.1707, 0.222, 0.2804], ["F", "4c", 0.3352, 0.7326, 0.5532]], "relaxed_in": "r²SCAN+U (U = 1.7 eV on Mn and 2.5 eV on Fe)", "starting_structure": "a calculated one from the Alexandria database"}, "ground_state": {"method": "r²SCAN+U", "program": "dft", "energy_above_hull_meV_per_atom": 16, "band_gap_eV": 2.77, "magnetic_order": "antiferromagnetic"}, "notes_on_the_results": {"notes": ["The remaining notes are on the crystal's structure and ground state.", "Another structure of this formula, one built by analogy with a form of MgMnF₄, in space group P2_1/c, lies 15 meV per atom below the crystal."]}, "run_times": {"this_property": ["HSE06 single point with band energies (12 atoms, 54 k-points, bands at 6 k-points, spin-polarised): 55 s on 16 vCPUs (AMD EPYC)."]}}